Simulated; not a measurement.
{"formula": "Li8Sb2Se", "space_group": "Immm", "property": "spin–orbit splittings at the band edges", "method": {"name": "r²SCAN with spin–orbit coupling", "program": "dft", "known_error": "In our tests on 11 semiconductors with no atom heavier than tellurium, r²SCAN's split-off energies were typically 5% under the measured ones (in Carrier and Wei, arXiv:cond-mat/0403409), while its gaps are usually too narrow, and its spin splittings have had only one test against measurement (Sakano et al., arXiv:1205.3005)."}, "notes": ["The bands, and so the gap, were made self-consistent with spin–orbit coupling, with no atom moved.", "The crystal has an inversion, which with time reversal keeps every level twofold, so no band's spins are split.", "Coordinates of k are in the reciprocal axes of the conventional cell.", "The remaining notes are on the crystal's structure and ground state.", "With spin–orbit coupling a gap in r²SCAN is usually too narrow, so it needn't be nearer the real one than the gap without."], "caution": "The crystal's structure or ground state is in some doubt; see the notes after the results.", "values": {"r²SCAN_gap_without_the_coupling_eV": 1.14, "r²SCAN_gap_with_the_coupling_eV": 1.04, "valence_top_at": "Γ", "conduction_bottom_at": "zone-boundary point k = (0, 0, 1)", "valence_spin_splitting_meV": 0, "valence_spin_splitting_coefficient_α_eV_Å": 0, "conduction_spin_splitting_meV": 0, "conduction_spin_splitting_coefficient_α_eV_Å": 0}, "structure": {"cell": {"a": 4.636, "b": 6.142, "c": 14.067}, "sites": [["Li", "4g", 0, 0.2561, 0], ["Li", "4i", 0, 0, 0.2011], ["Li", "8l", 0, 0.2477, 0.3569], ["Sb", "4j", 0.5, 0, 0.3265], ["Se", "2b", 0, 0.5, 0.5]], "relaxed_in": "r²SCAN", "starting_structure": "a calculated one from the Alexandria database"}, "ground_state": {"method": "r²SCAN", "program": "dft", "energy_above_hull_meV_per_atom": 37, "magnetic_order": "none"}, "notes_on_the_results": {"notes": ["Without the coupling, neither edge is a threefold level that lies clear of the other bands, so no split-off energy is given.", "The remaining notes are on the crystal's structure and ground state.", "Without spin–orbit coupling, a narrow gap in r²SCAN of a compound of Sb, Te, Hg or Tl can be too wide as well as too narrow."]}, "run_times": {"this_property": ["r²SCAN+SOC single point with band energies (11 atoms, 48 k-points, with a search for the band edges over many further k-points): 13 s on 16 vCPUs (Intel Xeon)."]}}